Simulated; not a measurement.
{"formula": "ScCu4Sn", "space_group": "F-43m", "property": "phonon-limited electrical resistivity", "method": {"name": "An attempt at harmonic phonons and their coupling to the electrons by linear response in r²SCAN, without spin–orbit coupling, and then at the Boltzmann equation, whose result our own script scales to the converged plasma energy", "program": "dft", "known_error": "In our tests, several metals that have been made had an imaginary phonon in PBEsol, and of the 48 that didn't, three had one in r²SCAN."}, "notes": ["The DFT code relaxed the crystal again in r²SCAN, where its volume is the same. Linear response gave its harmonic phonons and their coupling to the electrons, on a mesh that stands for a supercell 15 Å wide. The electrons' smearing of 0.4 eV, with which the phonons were calculated, can hide a weak charge-density wave. For the sums over the Fermi surface, the phonons and their coupling were interpolated onto a much denser mesh.", "Spin fluctuations are left out, and if they are strong here they would add to the resistivity."], "caution": "Some of these results are doubtful; see the notes after them.", "structure": {"cell": {"a": 7.041}, "sites": [["Sc", "4a", 0, 0, 0], ["Cu", "16e", 0.6255, 0.6255, 0.6255], ["Sn", "4c", 0.25, 0.25, 0.25]], "relaxed_in": "r²SCAN", "starting_structure": "a calculated one from the Materials Project"}, "values": {"resistivity_300K_microohm_cm": null}, "ground_state": {"method": "r²SCAN", "program": "dft", "energy_above_hull_meV_per_atom": 98, "magnetic_order": "none"}, "notes_on_the_results": {"notes": ["No value is given. Its phonons are real at the calculated wavevectors but come out imaginary between them, as they do in a crystal that is nearly unstable, or on a mesh that is too coarse. One such is 1.3i meV, which may be a real instability or the interpolation's fault. There were 4 runs, in which the phonons' mesh, the k-points and the Fermi surface's mesh stood for supercells of the following widths. At 12, 37 and 98 Å, some phonons came out imaginary between the calculated wavevectors, and λ was 1.17. At 15, 45 and 110 Å, some phonons came out imaginary between the calculated wavevectors, and λ was 1.27. At 20, 40 and 110 Å, a calculated phonon was imaginary, at 1.2i meV. At 20, 60 and 110 Å, some phonons came out imaginary between the calculated wavevectors. No larger mesh was tried, by our limits on a calculation's memory and time. The last run that gave numbers is the one at 15, 45 and 110 Å.", "The run's numbers follow all the same. They may be far off.", "By the Boltzmann equation, phonons give a perfect crystal 110 μΩ cm at 300 K.", "Carriers, in r²SCAN: a plasma energy of 4.07 eV, 0.62 states per eV per atom at the Fermi level, and a root mean square speed of 0.39 × 10⁶ m/s.", "Scattering: λ = 1.27, and λ_tr = 1.61 with each collision counted by how much it turns the current. Half of λ_tr comes from phonons under 5.1 meV. The lifetime, by Drude's formula, is 2.70 fs.", "In μΩ cm, the resistivity is 1207 λ_tr over the square of the plasma energy in eV, times 0.99 for how fully 300 K excites the phonons, and times 0.94 for the rest: the current favours the states that scatter least, and the bands change within kT of the Fermi level. With only the temperature and the phonons' excitation changed, as in Ziman's formula, it rises by 0.341% per K at 300 K, and falls to 24.7 μΩ cm at 77 K, where that formula errs high. Half of the resistivity at 77 K comes from phonons under 4.7 meV.", "The mean free path, weighted by the current, is 1.18 nm. That is so short that a real crystal's resistivity would begin to saturate, below this value. A square wire 8 nm wide along an edge of the cubic cell would have 121 μΩ cm, if its walls scatter every electron diffusely. Wires in other directions may differ: in our two tests on cubic metals, they gave up to 7% more in NiAl, and about twice as much in ReO₃.", "By Drude's formula, the resistivity is scaled from the plasma energy on the Fermi surface's mesh to the converged one. The mean free path isn't scaled, and its change with the mesh isn't given. With an eighth of the points on the mesh for the Fermi surface, the resistivity comes out 1% lower, and the wire's differs by 1%. The full mesh's density of states is within 3% of the converged one. These numbers are from the run at 15, 45 and 110 Å. The usual correction of the interpolated phonons, from a finer mesh of k-points, couldn't be had, so they are interpolated plainly, which can put λ a fifth or more off."]}, "run_times": {"this_property": ["r²SCAN single point, 2 runs (6 atoms): 5 s (5×5×5 k-mesh) and 10 s (1,024 k-points) on 4 vCPUs (AMD EPYC).", "r²SCAN relaxation (6 atoms, 432 k-points, 2 steps): 8 s on 4 vCPUs (AMD EPYC).", "r²SCAN DFPT electron–phonon coupling with its ground state, Boltzmann resistivity and Eliashberg equations (6 atoms, 432 k-points, 16-point q-mesh, 8,192-point fine k- and q-mesh): 13 min on 16 vCPUs (AMD EPYC).", "r²SCAN DFPT electron–phonon coupling with its ground state, Boltzmann resistivity and Eliashberg equations (6 atoms, 9×9×9 k-mesh, 3×3×3 q-mesh, 22×22×22 fine k- and q-mesh): 3.1 min on 60 vCPUs (Intel Xeon).", "r²SCAN DFPT electron–phonon coupling with its ground state, Boltzmann resistivity and Eliashberg equations, completed despite an imaginary phonon, 2 runs (6 atoms, 4×4×4 q-mesh, 22×22×22 fine k- and q-mesh): 5.1 min (8×8×8 k-mesh) and 8.7 min (12×12×12 k-mesh) on 60 vCPUs (Intel Xeon).", "Together these used 20 vCPU-hours."]}}